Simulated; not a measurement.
{"material": "amorphous SiO₂/largely crystalline HfO₂ with an oxide layer of 50% Ga and 50% Sn, at 3.6×10¹⁴ cations/cm²", "family": "thinner and thicker dipole layers between amorphous silica and largely crystalline hafnia", "design": {"dopant": "Sn", "codopant": "Ga", "share": 50, "cations": 4}, "added_cations_1e14_per_cm2": {"Ga": 1.81, "Sn": 1.81}, "method": "Learned potentials made this structure. NEP89 quenched the two films, and PET-MAD relaxed them, and then, with every mass set to 25 u, melted the middle of the stack at 5000 K, held it at 3200 K for 4.5 ps, cooled it to 1400 K in 9 ps and then to 100 K, and relaxed it. r²SCAN at 500 eV (PAW, Γ point, dipole correction) then relaxed it for up to 12 steps, towards 0.12 eV/Å. Atoms tagged 0 stayed where the potentials put them, and those tagged 2 moved as one body. The undoped stacks' and crystalline oxides' values were calculated beforehand in the DFT code, with the same PAW files. A threshold shift is the vacuum step of a blank, which is the same stack with a layer of HfO₂, less this stack's. The blank's layer has as many cations as this one. What HSE06 adds to the blank is taken from a blank with eight. No cell was tested for whether bonds still join the silica to the hafnia.", "check_against_measurements": "At this dose the method failed its check. With La, Al and Y, mean shifts from the blank were 0.165 V off, where predicting no shift gives 0.166, though the three came out in the measured order. From the stack with no layer, which wasn't the check's zero, they were 0.05 V off. The measured values were interpolated or scaled from other doses, and the other elements and quantities are unchecked at this one. No measured shift was compared for Ga. No measured shift was compared for Sn.", "limits": "There is no silicon channel, gate metal or fixed charge, and the layer was put at the interface by hand. The potentials have no explicit long-range electrostatics. PET-MAD's energies favour large dipoles more than r²SCAN's do, so it probably exaggerates differences between layers. The slab's free faces can set its gap. The melt's height is fixed by an assumed volume for each oxide, which the added thickness mostly repeats.", "note": "This is one small glass. Its step scatters from glass to glass by 0.6 to 1.2 V, depending on the layer, so only the mean of many is a prediction. A state's shares are as the DFT code divides it among the atoms, and another division would give other shares.", "zero_of_the_shifts": "The blank only adds HfO₂ to HfO₂, which should shift nothing, yet its vacuum step lies 0.21 ± 0.05 V from that of the stack with no layer, for an unknown cause. So the zero of these shifts is unsure by about that much, and those from the blank were mostly more negative than the measured ones.", "threshold_shift_of_all_cells_V": {"mean": 0.028, "standard_error": 0.079, "cells": 119, "mean_from_the_stack_with_no_layer": 0.277}, "r2SCAN": {"vacuum_step_hafnia_less_silica_eV": -1.24, "slab_gap_eV": 2.049, "highest_filled_state_shares": {"O": 0.96, "Si": 0.0, "Hf": 0.04, "Ga": 0.0, "Sn": 0.0}, "lowest_empty_state_shares": {"O": 0.53, "Si": 0.01, "Hf": 0.07, "Ga": 0.0, "Sn": 0.38}, "threshold_shift_V": 0.548, "largest_force_left_eV_per_angstrom": 0.51, "dopants": {"Ga": {"effective_coordination_number": 3.8, "oxygen_bond_angstrom": 1.82, "share_of_its_oxygens_on_Si": 0.43, "share_of_its_oxygens_on_Hf": 0.71}, "Sn": {"effective_coordination_number": 4.85, "oxygen_bond_angstrom": 2.045, "share_of_its_oxygens_on_Si": 0.3, "share_of_its_oxygens_on_Hf": 0.8}}, "Si_O_Si_bridges": 42, "oxygens_on_one_Si": 12, "O_O_bonds": 0}, "structure_from_the_learned_potentials": {"cell_angstrom": [10.5, 10.5, 28.0], "elements": "O Si O O Si O O O O O O O Si Si O O Si Si O O Si O O O O O O Si Si O Si Si O Si Si Si O Si O O O Si Si O O O O O Si Si O O Si Si O O O O O O Si O O O O Si O O O O Si O O O O Hf O O Hf O O O O O O O Hf O O O O O O Hf O O O O Hf O O O Hf Hf O O Hf Hf O O O O O O O O Hf O Hf O Hf Hf O Hf O Hf O Hf O Hf Hf O Hf O O Hf O Hf Hf O O Hf O Hf O O O Ga Sn O Sn Ga O O O", "tags": "11101010001001110000010010011111101100010101111100010010000101001011001012222211221111222121212211221211112221111112122212222121211121212221121111111111111", "positions_angstrom": [[2.665, 5.298, 10.394], [9.538, 10.398, 15.436], [0.131, 1.226, 10.023], [10.174, 3.996, 5.321], [6.95, 1.316, 11.757], [6.128, 1.006, 5.799], [5.959, 1.202, 10.438], [4.032, 7.667, 8.422], [0.287, 7.834, 7.636], [8.171, 8.088, 7.986], [1.997, 9.614, 12.587], [9.475, 1.37, 5.712], [5.433, 10.312, 6.693], [3.333, 4.026, 9.668], [9.533, 9.249, 9.948], [8.219, 9.778, 14.742], [9.619, 8.668, 8.386], [2.504, 10.096, 6.954], [2.319, 4.42, 5.699], [2.261, 8.677, 6.152], [0.765, 8.012, 6.092], [6.757, 7.044, 9.972], [1.303, 0.606, 6.582], [10.314, 9.224, 5.481], [6.598, 8.016, 12.51], [5.412, 8.695, 6.375], [7.575, 3.194, 5.622], [1.978, 6.534, 11.141], [3.33, 8.825, 12.205], [4.764, 3.801, 10.44], [7.04, 6.798, 11.556], [9.247, 0.394, 10.138], [10.331, 3.922, 9.828], [4.936, 7.294, 7.118], [5.655, 3.933, 11.848], [0.737, 2.677, 10.455], [6.409, 2.52, 7.925], [6.594, 1.3, 8.986], [6.242, 6.45, 7.565], [2.261, 2.813, 9.854], [8.523, 5.543, 8.544], [9.719, 6.283, 12.704], [10.264, 0.127, 6.366], [8.185, 1.138, 9.154], [0.622, 6.098, 11.863], [4.211, 9.178, 13.557], [4.732, 3.55, 13.113], [6.25, 0.503, 12.911], [9.132, 2.937, 6.029], [0.816, 5.0, 5.953], [6.099, 10.469, 8.176], [1.857, 7.694, 9.983], [6.217, 2.586, 6.3], [9.75, 4.507, 8.418], [6.206, 5.456, 11.96], [9.269, 3.171, 7.633], [0.504, 5.069, 7.551], [4.152, 6.164, 6.241], [0.719, 6.55, 5.388], [3.924, 9.114, 10.708], [3.755, 4.588, 6.472], [0.754, 2.698, 12.057], [2.544, 9.824, 8.547], [3.454, 4.271, 8.036], [9.935, 7.449, 13.81], [7.463, 6.754, 8.558], [6.965, 2.945, 11.902], [8.466, 0.675, 11.562], [3.888, 0.28, 6.552], [4.923, 3.544, 5.973], [3.106, 8.572, 9.407], [9.679, 10.195, 7.828], [9.506, 7.757, 19.028], [2.81, 2.489, 20.659], [0.085, 2.48, 20.854], [4.214, 7.73, 21.149], [2.843, 0.732, 22.61], [8.094, 0.732, 22.611], [6.426, 9.313, 13.963], [8.98, 4.941, 13.28], [0.078, 5.977, 20.858], [8.088, 4.231, 22.625], [9.277, 4.186, 19.04], [5.494, 9.59, 17.749], [5.856, 7.98, 15.415], [8.65, 6.71, 11.563], [9.461, 4.227, 21.15], [2.838, 4.229, 22.62], [0.404, 0.726, 22.669], [8.8, 4.004, 16.535], [2.802, 5.975, 20.662], [1.685, 8.175, 18.384], [8.052, 5.975, 20.664], [0.234, 7.188, 15.599], [8.061, 2.491, 20.664], [0.085, 9.475, 20.85], [6.809, 6.349, 18.125], [3.334, 4.267, 18.882], [1.552, 2.48, 22.242], [8.091, 7.728, 22.615], [9.096, 6.73, 16.532], [5.65, 7.735, 22.679], [3.225, 9.541, 18.379], [2.584, 2.315, 18.566], [0.26, 2.906, 14.871], [9.205, 1.166, 16.335], [4.214, 4.231, 21.149], [6.803, 2.483, 22.246], [5.331, 9.48, 20.858], [1.259, 5.762, 17.259], [9.509, 0.671, 19.001], [2.654, 1.394, 14.19], [10.301, 9.269, 16.438], [3.179, 4.223, 15.215], [4.159, 7.716, 19.022], [0.4, 7.728, 22.674], [2.371, 9.8, 14.628], [5.654, 0.731, 22.672], [9.466, 7.726, 21.146], [5.647, 4.231, 22.678], [8.694, 5.982, 18.273], [4.22, 0.733, 21.146], [2.839, 7.728, 22.617], [6.798, 5.98, 22.25], [5.336, 2.484, 20.857], [1.432, 4.064, 16.117], [5.328, 5.983, 20.863], [0.048, 9.492, 18.486], [2.809, 9.478, 20.661], [2.766, 6.188, 18.474], [5.435, 1.058, 17.321], [3.209, 9.99, 16.446], [1.551, 9.476, 22.242], [0.921, 2.873, 17.669], [8.061, 9.478, 20.662], [8.907, 2.413, 17.902], [0.397, 4.227, 22.676], [9.471, 0.727, 21.144], [6.801, 9.48, 22.244], [4.119, 0.862, 19.027], [3.038, 7.186, 12.21], [1.547, 5.975, 22.246], [5.535, 1.216, 15.333], [5.602, 7.62, 17.337], [0.327, 0.162, 14.394], [1.632, 0.335, 18.582], [0.509, 5.348, 14.901], [9.393, 4.234, 14.851], [4.184, 2.544, 14.744], [2.144, 7.834, 15.052], [3.901, 6.471, 14.675], [0.912, 1.8, 13.59], [3.769, 2.299, 16.925], [6.978, 2.03, 17.925], [4.001, 6.469, 16.867]]}, "structure_after_r2SCAN": {"cell_angstrom": [10.5, 10.5, 28.0], "elements": "O Si O O Si O O O O O O O Si Si O O Si Si O O Si O O O O O O Si Si O Si Si O Si Si Si O Si O O O Si Si O O O O O Si Si O O Si Si O O O O O O Si O O O O Si O O O O Si O O O O Hf O O Hf O O O O O O O Hf O O O O O O Hf O O O O Hf O O O Hf Hf O O Hf Hf O O O O O O O O Hf O Hf O Hf Hf O Hf O Hf O Hf O Hf Hf O Hf O O Hf O Hf Hf O O Hf O Hf O O O Ga Sn O Sn Ga O O O", "tags": "11101010001001110000010010011111101100010101111100010010000101001011001012222211221111222121212211221211112221111112122212222121211121212221121111111111111", "positions_angstrom": [[2.803, 5.318, 10.444], [9.543, 10.665, 15.368], [0.092, 1.258, 10.149], [10.174, 3.996, 5.321], [6.846, 1.263, 11.8], [6.128, 1.006, 5.799], [5.932, 1.17, 10.438], [4.032, 7.667, 8.422], [0.287, 7.834, 7.636], [8.171, 8.088, 7.986], [2.132, 9.789, 12.543], [9.475, 1.37, 5.712], [5.433, 10.312, 6.693], [3.356, 4.019, 9.645], [9.53, 9.26, 9.96], [8.263, 9.9, 14.729], [9.619, 8.668, 8.386], [2.504, 10.096, 6.954], [2.319, 4.42, 5.699], [2.261, 8.677, 6.152], [0.765, 8.012, 6.092], [6.731, 7.076, 9.95], [1.303, 0.606, 6.582], [10.314, 9.224, 5.481], [6.761, 7.949, 12.482], [5.412, 8.695, 6.375], [7.575, 3.194, 5.622], [2.084, 6.518, 11.195], [3.392, 8.874, 12.203], [4.822, 3.757, 10.323], [7.117, 6.731, 11.474], [9.215, 0.396, 10.193], [10.317, 3.956, 9.835], [4.936, 7.294, 7.118], [5.58, 3.954, 11.779], [0.722, 2.73, 10.463], [6.409, 2.52, 7.925], [6.594, 1.3, 8.986], [6.242, 6.45, 7.565], [2.247, 2.843, 9.855], [8.523, 5.543, 8.544], [9.754, 6.257, 12.59], [10.264, 0.127, 6.366], [8.181, 1.146, 9.19], [0.726, 6.113, 11.892], [4.249, 9.07, 13.61], [4.434, 3.829, 12.892], [6.154, 0.382, 12.949], [9.132, 2.937, 6.029], [0.816, 5.0, 5.953], [6.099, 10.469, 8.176], [1.957, 7.732, 10.112], [6.217, 2.586, 6.3], [9.75, 4.507, 8.418], [6.266, 5.421, 11.891], [9.269, 3.171, 7.633], [0.504, 5.069, 7.551], [4.152, 6.164, 6.241], [0.719, 6.55, 5.388], [4.02, 9.09, 10.724], [3.755, 4.588, 6.472], [0.762, 2.91, 12.052], [2.544, 9.824, 8.547], [3.454, 4.271, 8.036], [9.784, 7.491, 13.641], [7.463, 6.754, 8.558], [6.773, 2.872, 12.063], [8.369, 0.643, 11.606], [3.888, 0.28, 6.552], [4.923, 3.544, 5.973], [3.156, 8.596, 9.411], [9.679, 10.195, 7.828], [9.482, 8.366, 18.893], [2.921, 3.104, 20.535], [0.195, 3.096, 20.729], [4.325, 8.346, 21.025], [2.953, 1.348, 22.486], [8.205, 1.348, 22.486], [6.558, 9.219, 13.896], [9.147, 4.881, 13.175], [0.189, 6.593, 20.734], [8.199, 4.847, 22.5], [9.251, 4.811, 18.863], [5.865, 10.097, 17.222], [5.664, 7.772, 15.189], [8.719, 6.586, 11.385], [9.572, 4.843, 21.025], [2.949, 4.845, 22.495], [0.514, 1.341, 22.544], [8.677, 4.09, 16.233], [2.912, 6.59, 20.538], [1.621, 8.775, 18.459], [8.162, 6.591, 20.539], [0.002, 7.482, 15.488], [8.172, 3.107, 20.539], [0.195, 10.091, 20.726], [6.684, 6.9, 18.129], [2.856, 4.868, 18.371], [1.662, 3.096, 22.117], [8.202, 8.344, 22.49], [8.863, 7.105, 16.429], [5.76, 8.351, 22.555], [3.138, 10.113, 18.289], [2.424, 2.801, 18.479], [0.679, 3.218, 14.983], [9.245, 1.344, 16.373], [4.325, 4.847, 21.024], [6.914, 3.099, 22.122], [5.441, 10.095, 20.733], [1.065, 6.442, 17.202], [9.553, 1.254, 18.944], [2.773, 1.639, 14.069], [10.412, 9.546, 16.296], [3.329, 5.088, 15.04], [4.195, 8.359, 18.858], [0.51, 8.344, 22.55], [2.283, 10.152, 14.549], [5.765, 1.347, 22.547], [9.577, 8.342, 21.022], [5.758, 4.847, 22.554], [8.606, 6.612, 18.3], [4.331, 1.349, 21.021], [2.95, 8.344, 22.492], [6.909, 6.596, 22.125], [5.446, 3.1, 20.732], [1.64, 4.632, 16.326], [5.438, 6.599, 20.738], [-0.06, 10.085, 18.327], [2.919, 10.094, 20.536], [2.569, 6.887, 18.408], [5.541, 1.57, 17.164], [3.255, 10.256, 16.32], [1.661, 10.091, 22.117], [0.73, 3.385, 17.642], [8.171, 10.094, 20.538], [8.939, 2.951, 17.816], [0.507, 4.843, 22.551], [9.582, 1.343, 21.02], [6.912, 10.096, 22.119], [4.146, 1.421, 18.775], [3.115, 7.194, 12.375], [1.658, 6.591, 22.121], [5.574, 2.182, 15.304], [5.544, 8.126, 17.256], [0.312, 0.48, 14.289], [1.581, 0.894, 18.393], [0.528, 5.627, 14.977], [9.646, 4.316, 14.776], [4.029, 3.133, 14.66], [2.037, 8.117, 14.902], [3.731, 7.102, 14.741], [1.02, 2.137, 13.598], [3.334, 2.941, 16.647], [6.98, 2.496, 17.931], [3.794, 7.108, 16.788]]}, "run_times": ["melt and quench of 2 cells with the learned potential PET-MAD, 64 runs (155 atoms): 1,915 to 4,981 s each on 4 vCPUs (AMD EPYC, Intel Xeon).", "r²SCAN relaxation, 128 runs (155 atoms): 108 to 999 s each on 16 vCPUs (AMD EPYC, Intel Xeon).", "HSE06 single point, 4 runs (155 atoms): 549 to 798 s each on 16 vCPUs (AMD EPYC, Intel Xeon)."]}